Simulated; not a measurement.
{"formula": "K2CeMgTe4", "space_group": "P2/m", "property": "Bader charges", "method": {"name": "r²SCAN+rVV10, with Bader's analysis of the density", "program": "our DFT code", "known_error": "In our tests on over 100 crystals, our DFT code's and VASP's mean charges of an element differed by 0.01 e in the median, and by about 0.3 e at most, in perchlorates, where our DFT code's match a calculation with all the electrons."}, "notes": ["Sites are numbered by element in the order of the structure's list, and are given only where an element's atoms differ by 0.05 e or more.", "A Bader charge is not an oxidation state: in a salt it's usually smaller, and in an alloy it also counts how the atoms share the space.", "Our own script averages the atoms' charges, and gives any maximum of the density on a bond between two like atoms of a non-metal or metalloid to those atoms.", "The values leave out spin–orbit coupling.", "The remaining notes are on the crystal's structure and ground state.", "r²SCAN leaves the 4f electron of trivalent Ce at the Fermi level, which can make an insulator a metal. A partly filled 4f shell has several states in r²SCAN, and a calculation can end in one that is up to 0.1 eV per atom above the lowest.", "Without spin–orbit coupling, a narrow gap in r²SCAN+rVV10 of a compound of Sb, Te, Hg or Tl can be too wide as well as too narrow.", "With spin–orbit coupling a gap in r²SCAN+rVV10 is usually too narrow, so it needn't be nearer the real one than the gap without."], "caution": "The crystal's structure or ground state is in some doubt; see the notes after the results.", "structure": {"cell": {"a": 7.617, "b": 4.482, "c": 8.493, "beta": 108.04}, "sites": [["K", "1a", 0, 0, 0], ["K", "1e", 0.5, 0.5, 0], ["Ce", "1f", 0, 0.5, 0.5], ["Mg", "1g", 0.5, 0, 0.5], ["Te", "2m", 0.2403, 0, 0.7118], ["Te", "2n", 0.2712, 0.5, 0.2988]], "relaxed_in": "r²SCAN+rVV10", "starting_structure": "a calculated one from the Alexandria database"}, "values": {"mean_charges_e": {"K": 0.79, "Ce": 1.72, "Mg": 1.64, "Te": -1.23}, "charges_of_unlike_sites_e": {"Te1": -1.18, "Te2": -1.29}, "mean_basin_volumes_Å3": {"K": 22.4, "Ce": 21.2, "Mg": 7.2, "Te": 50.6}}, "ground_state": {"method": "r²SCAN+rVV10", "program": "our DFT code", "energy_above_hull_meV_per_atom": 64, "magnetic_order": "none"}, "notes_on_the_results": {"notes": ["The remaining notes are on the crystal's structure and ground state.", "Its Ce comes out tetravalent, with no moment, which is doubtful in a compound without N, O, F or Cl: in our tests Ce was trivalent in all 30 such compounds that had a gap and a measured structure, though most of their formulas ask for that. So the real crystal, if it exists, may have moments on Ce, and then a narrower gap or none, whatever the method's usual error."]}, "run_times": {"this_property": ["Our DFT code, r²SCAN+rVV10 single point with Bader charges (8 atoms, 140 k-points): 63 s on 4 vCPUs (Intel Xeon)."]}}